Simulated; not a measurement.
{"formula": "RbTmO2", "space_group": "R-3m", "property": "lattice thermal conductivity", "of": {"temperature_K": 600}, "method": {"name": "the phonons' Boltzmann equation with three-phonon, four-phonon and isotope scattering, and wave-like tunnelling between branches, on forces from r²SCAN", "program": "Our DFT code, phono3py 4.13 and FourPhonon 1.3, with our own scripts for the force constants", "known_error": "In our test of r²SCAN near 300 K on 7 crystals with such strongly damped phonons, it was typically a factor of 1.4 from the measured value, and mostly too low."}, "notes": ["The conductivity is a mean over directions, for the perfect lattice as it is at 0 K, whether or not that survives to this temperature.", "The force constants were fitted to the forces in 108 randomly displaced supercells, with Born charges found by perturbation theory in our DFT code with r²SCAN.", "The strongest bonds set the cubic forces' share, which says little of a loosely held atom.", "The carriers' medians are weighted by the heat that each mode carries, and that of the free path needn't be the product of the other two. These medians follow whichever modes still carry the heat, so more scattering can raise them.", "The carriers' speed along a direction is only its part that way, and the figures that name no direction are of the mean.", "Branches are counted from the lowest at each wavevector.", "The phonons' mesh has 3,969 wavevectors, and a listed mode's share of the heat is that of all its equivalent wavevectors together. The modes nearest Γ also stand for the longer waves that the mesh misses, so their shares, and those of the lowest frequencies, depend on the mesh. The four-phonon rates are sampled at random, so the lifetime and share of a mode that is scattered mostly that way can be far off.", "Tunnelling between branches is in the conductivity, and is left out of the shares of the heat and of the medians.", "The 4f levels of Tm, which scatter phonons and hold heat in a real crystal, are left out.", "Wavevectors q are in the reciprocal axes of the conventional cell.", "Our tests of these vibrations against measurement had no crystal with a partly filled 4f shell in the core.", "The remaining notes are on the crystal's structure and ground state.", "Tm is calculated as trivalent, with its 4f electrons held in the core, so their moment and levels are left out. Its PAW file is pslibrary's, regenerated with an added f projector that was set by agreement with VASP.", "Tm's empty 4f level may really lie below the conduction band, and narrow the gap.", "The gap in r²SCAN is usually too narrow, unless a real 4f level lies inside it."], "caution": "Some of these results are doubtful; see the notes after them.", "structure": {"cell": {"a": 3.413, "c": 19.455}, "sites": [["Rb", "3a", 0, 0, 0], ["Tm", "3b", 0, 0, 0.5], ["O", "6c", 0, 0, 0.2244]], "relaxed_in": "r²SCAN", "starting_structure": "a measured one from the Crystallography Open Database"}, "values": {"conductivity_W_per_m_K": 4.0, "conductivity_by_axis_W_per_m_K": {"a": 4.9, "b": 4.9, "c": 2.4}, "isotopically_pure_conductivity_W_per_m_K": 4.1, "conductivity_in_100_nm_grains_W_per_m_K": 3.4, "conductivity_by_axis_within_one_100_nm_grain_W_per_m_K": {"a": 4.1, "b": 4.1, "c": 1.9}, "frequency_below_which_heat_is_carried_in_100_nm_grains_cm-1": {"50%": 92, "90%": 177}, "percent_of_heat_by_the_lowest_three_branches_in_100_nm_grains": 53, "lattice_thermal_diffusivity_mm2_per_s": 1.7, "isochoric_heat_capacity_MJ_per_m3_K": 2.44, "heat_carriers": {"median_free_path_nm": 8.8, "median_speed_km_per_s": 2.5, "median_lifetime_ps": 3.7, "percent_of_heat_capacity_that_carries_half_the_heat": 3.3}, "heat_carriers_along_the_best_direction": {"median_speed_km_per_s": 2.0, "median_lifetime_ps": 3.5, "percent_of_heat_capacity_that_carries_half_the_heat": 2.4}, "heat_carriers_along_the_worst_direction": {"median_speed_km_per_s": 1.7, "median_lifetime_ps": 5.3, "percent_of_heat_capacity_that_carries_half_the_heat": 0.78}, "frequency_below_which_heat_is_carried_cm-1": {"50%": 84, "90%": 164}, "percent_of_heat_by_frequency_cm-1": {"0 to 50": 27, "50 to 100": 35, "100 to 150": 25, "150 to 200": 6, "200 to 250": 0, "250 to 300": 1, "300 to 350": 2, "over 350": 3}, "percent_of_heat_by_branch": {"1": 16, "2": 21, "3": 22, "4": 12, "5": 15, "6": 7, "7 to 12": 7}, "modes_that_carry_the_most_heat": [{"branch": 3, "at": "q = (1/21, 0, 0)", "equivalent_wavevectors": 6, "frequency_cm-1": 29, "speed_km_per_s": 5.3, "lifetime_ps": 32, "percent_of_heat": 4.1}, {"branch": 2, "at": "q = (1/21, 0, 0)", "equivalent_wavevectors": 6, "frequency_cm-1": 18, "speed_km_per_s": 3.2, "lifetime_ps": 49, "percent_of_heat": 2.2}, {"branch": 1, "at": "q = (1/21, 0, 1/3)", "equivalent_wavevectors": 6, "frequency_cm-1": 21, "speed_km_per_s": 2.7, "lifetime_ps": 62, "percent_of_heat": 1.9}, {"branch": 2, "at": "q = (1/21, 0, 1/3)", "equivalent_wavevectors": 6, "frequency_cm-1": 25, "speed_km_per_s": 3.1, "lifetime_ps": 28, "percent_of_heat": 1.2}, {"branch": 3, "at": "q = (0, 1/21, 1/3)", "equivalent_wavevectors": 6, "frequency_cm-1": 35, "speed_km_per_s": 4.4, "lifetime_ps": 14, "percent_of_heat": 1.1}, {"branch": 2, "at": "q = (0, 1/21, 1/3)", "equivalent_wavevectors": 6, "frequency_cm-1": 25, "speed_km_per_s": 3.1, "lifetime_ps": 27, "percent_of_heat": 1.1}, {"branch": 3, "at": "q = (1/21, 1/21, 1/3)", "equivalent_wavevectors": 12, "frequency_cm-1": 53, "speed_km_per_s": 4.7, "lifetime_ps": 6.1, "percent_of_heat": 0.9}, {"branch": 3, "at": "q = (1/21, 1/21, 0)", "equivalent_wavevectors": 6, "frequency_cm-1": 49, "speed_km_per_s": 4.9, "lifetime_ps": 11, "percent_of_heat": 0.9}], "heat_capacity_weighted_anharmonic_linewidth_percent_of_frequency": 4.1, "cubic_forces_at_classical_thermal_displacements_percent_of_harmonic": 25, "four_phonon_percent_of_heat_carrying_phonons_scattering": 21, "tunnelling_percent_of_conductivity": 6}, "ground_state": {"method": "r²SCAN", "program": "our DFT code", "energy_above_hull_meV_per_atom": 0, "magnetic_order_without_4f_moments": "none"}, "notes_on_the_results": {"notes": ["The conductivity would be 38% higher without four-phonon scattering, and 5% lower in the relaxation-time approximation.", "Our own correction for the longest sound waves, which phono3py's mesh samples poorly, gives 6% of the conductivity.", "The grains' walls are taken to scatter every phonon. The conductivity in grains includes 0.23 W/(m K) of tunnelling, which was calculated again with the walls' scattering added to the modes' widths. The values by axis within one grain include tunnelling.", "Tunnelling isn't calculated again for the mean values without four-phonon scattering and with one isotope of each element, but is held at 0.23 W/(m K).", "By the fitted force constants, the lowest optical mode at Γ is 71 cm⁻¹, moving the atoms mostly perpendicular to c, with 70% of its kinetic energy on Rb and 29% on Tm; and the lowest mode of the waves that double the cell, at q = (0, 0, 3/2), is 42 cm⁻¹, moving the atoms mostly perpendicular to c, with 88% of its kinetic energy on Tm and 12% on O. A mode can be low because its atoms are heavy, so these shares needn't show which atom is held most loosely.", "At 600 K its phonons are strongly damped. Heat then also shifts their frequencies, which is left out, and can change the value by a third or more.", "A separate calculation of its harmonic spectrum, by frozen waves, found no imaginary mode at its own wavevectors."]}, "run_times": {"this_property": ["Drawing of randomly displaced supercells: 1 s on 4 vCPUs (AMD EPYC).", "Our DFT code, r²SCAN single point, 108 runs: from 5 s (16 atoms, 2×2×2 k-mesh) to 22 s (32 atoms, 12 k-points) on 4 vCPUs (AMD EPYC), summing to 20 min.", "Our DFT code, r²SCAN single point, 4 runs (32 atoms, 18 k-points): 9 to 11 s each on 16 vCPUs (AMD EPYC), summing to 39 s.", "Our DFT code, r²SCAN DFPT permittivity and Born charges with their ground state (4 atoms, 196 k-points, 256-point k-mesh for the field's response in a reduced basis, 672-point k-mesh for the sum of the electric susceptibility): 91 s on 4 vCPUs (AMD EPYC).", "phono3py and FourPhonon, phonon Boltzmann transport with three-phonon scattering and randomly sampled four-phonon processes, after a fit of force constants to given forces (4 atoms, 3,969 three-phonon q-points): 6.5 min on 16 vCPUs (AMD EPYC).", "Together these used 3.3 vCPU-hours."]}}